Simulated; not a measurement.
{"formula": "Hf3CoRu2", "space_group": "P4/mmm", "property": "Mössbauer parameters", "of": {"nucleus": "99Ru"}, "method": {"name": "r²SCAN", "program": "dft", "known_error": "In our tests its isomer shifts missed 11 measured ones by 0.06 mm/s on average, of a range of 1.9."}, "notes": ["The parameters are for atoms at rest. Velocities are for the γ ray of 89.4 keV. The coupling is eQVzz, for the excited level's tabulated quadrupole moment Q of +231 mb (Stone, IAEA, INDC(NDS)-0833, 2021).", "The hyperfine field rests on the calculated magnetic order, leaves out its orbital and dipolar parts, which can be as large, and isn't given as a value. In our tests on two oxides, with parallel spins, it was 0.9 and 2.9 times the measured one.", "The isomer shift is against Ru metal, from the density at the nucleus by a straight line that is fitted to the measured shifts of 11 sites. Four of those are complex ions, which we calculated in salts of our own choice. We haven't compared this nucleus's calculated couplings with measured ones.", "Spin–orbit coupling is left out, which can move the gradients at and beside Hf. In our tests it moved some heavy elements' by next to nothing, and Bi's in Bi₂Se₃ by over half.", "The gradients are those of the magnetic state, whose order, uneven filling of the orbitals or slight distortion can give a site a gradient or an asymmetry that the structure's symmetry forbids.", "The remaining notes are on the crystal's structure and ground state.", "r²SCAN puts the magnetic metals Cr, Fe and Co too low in energy beside many of their compounds, so one that has been made can seem unstable, most of all where that element is among its competing phases.", "r²SCAN can give a metal moments that are too large, or that the real one lacks, and can choose the wrong order."], "structure": {"cell": {"a": 3.207, "c": 9.673}, "sites": [["Hf", "1a", 0, 0, 0], ["Hf", "2g", 0, 0, 0.3368], ["Co", "1d", 0.5, 0.5, 0.5], ["Ru", "2h", 0.5, 0.5, 0.1679]], "relaxed_in": "r²SCAN", "starting_structure": "a calculated one from the Alexandria database"}, "values": {"sites": {"Ru": {"isomer_shift_mm_per_s": -0.05, "quadrupole_coupling_mm_per_s": 0.06, "Vzz_1e21_V_per_m2": 0.75, "asymmetry": 0, "Vzz_axis": "along c", "contact_hyperfine_field_T": null}}}, "ground_state": {"method": "r²SCAN", "program": "dft", "energy_above_hull_meV_per_atom": 17, "magnetic_order": "ferromagnetic"}, "notes_on_the_results": {"notes": ["At Ru the calculation gives a contact hyperfine field of +2.9 T, counted as positive along the crystal's net spin moment.", "By Löwdin's projections, Ru's d orbitals hold 7.42 electrons, and dxy + dx²−y² − (dxz + dyz)/2 − dz² is −0.01, with z along the axis of Vzz. These counts move charge from anions to cations, so they compare only between sites with like neighbours, and to about 0.03 electron. A positive imbalance makes Vzz more positive, but uneven p orbitals, which aren't counted, often outweigh it."]}, "run_times": {"this_property": ["r²SCAN single point with electric field gradients, 2 runs (6 atoms, spin-polarised): 31 s (1,960 k-points) and 61 s (3,888 k-points) on 16 vCPUs (AMD EPYC).", "r²SCAN single point (6 atoms, 968 k-points, spin-polarised): 76 s on 4 vCPUs (AMD EPYC).", "Together these used 30 vCPU-minutes."]}}